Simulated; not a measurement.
{"formula": "CsSrPuCl6", "space_group": "P-31c", "property": "refractive index and optical absorption", "method": {"name": "r²SCAN+rVV10 by independent particles, moved to HSE06's gap, without excitons, local fields, phonons or spin–orbit coupling", "program": "dft", "known_error": "We have no test on magnets, and in our tests on 54 other crystals with direct gaps over 1.2 eV, it missed the refractive index measured below the gap by 3% on average."}, "notes": ["Spin–orbit coupling, which is left out, splits a partly filled f shell, and may change the gap and this spectrum markedly.", "The onsets share the error of HSE06's gap. We have no test on such magnets, and in our tests on four magnetic dioxides of actinides HSE06 missed the measured gap by 0.3 eV on average.", "The remaining notes are on the crystal's structure and ground state.", "A partly filled 5f shell has several states in r²SCAN, and a calculation can end in one that is up to 0.1 eV per atom above the lowest, with another gap and another ranking of the magnetic orders.", "r²SCAN puts the filled 5f levels of plutonium too high and the empty ones too low, so the real gap may be much wider than r²SCAN's, as it was by 1.5 to 2 eV in our tests of three dioxides.", "With spin–orbit coupling a gap in r²SCAN+rVV10 is usually too narrow, so it needn't be nearer the real one than the gap without.", "r²SCAN+rVV10 can choose the wrong magnetic order, or give one to a crystal that really has none."], "caution": "Some of these results are doubtful; see the notes after them.", "structure": {"cell": {"a": 7.478, "c": 13.837}, "sites": [["Cs", "2b", 0, 0, 0], ["Sr", "2c", "1/3", "2/3", 0.25], ["Pu", "2d", "2/3", "1/3", 0.25], ["Cl", "12i", 0.0154, 0.3891, 0.6376]], "relaxed_in": "r²SCAN+rVV10", "starting_structure": "a calculated one from the Alexandria database"}, "values": {"refractive_index_at_long_wavelengths": 1.56, "electronic_permittivity": 2.43, "refractive_index_at_589_nm": 1.58, "refractive_index_at_589_nm_by_polarisation": {"across c": 1.58, "along c": 1.56}, "birefringence_at_long_wavelengths": 0.018, "birefringence_at_589_nm": 0.019, "abbe_number": 56, "onset_of_direct_absorption_at_1_per_μm_eV": 6.17, "onset_above_band_gap_eV": 2.44, "onset_of_direct_absorption_at_10_per_μm_eV": 6.42, "direct_absorption_at_589_nm_per_μm": 0, "efficiency_of_an_ideal_solar_cell_0.5_μm_thick_by_direct_absorption_percent": 0.0}, "ground_state": {"method": "r²SCAN+rVV10", "program": "dft", "energy_above_hull_meV_per_atom": 67, "magnetic_order": "ferromagnetic", "kind_of_order_is_decided_in_this_method": false}, "notes_on_the_results": {"notes": ["Every transition is moved up by 2.60 eV, which makes the least direct gap 3.74 eV, as in HSE06. That is also its band gap, to within 0.02 eV.", "The transition across r²SCAN+rVV10's least direct gap, at M, is forbidden or nearly so: its Kane energy 2|p|²/m is under 0.01 eV. No transition at that point up to 3.0 eV higher has a mean Kane energy of 1 eV.", "Direct absorption that is under 1 per μm, but can still matter in a thick piece, begins at the least direct gap of 3.74 eV.", "Some polarisation reaches 1 per μm at 4.02 eV, but from 4.05 to 6.16 eV none does, and only at 6.18 eV do they all. By axis, it is first reached at 6.16 eV across c and 6.17 eV along c. In between, the strongest absorption falls back to 0.00 per μm, at 4.22 eV.", "Up to 11 eV, the mean ε₂, smoothed by 0.1 eV, has peaks of 1.1 at 6.6 eV, 0.64 at 7.1 eV, 0.87 at 8.2 eV and 2.4 at 9.4 eV.", "The shift exceeds the gap that it corrects, so the strength of the absorption near the edge is uncertain. Where that absorption is strong, the index is uncertain too, even at long wavelengths. In a magnet one shift for all transitions is crude, and those within an ion's own shell, which colour many such crystals, are missing. Its magnetic order, with its orbitals, has less symmetry than the given structure, and so adds to any difference between polarisations. Domains, or warmth, would average that part out. With Pu, spin–orbit coupling could lower the edge by anything from almost nothing to about 1.2 eV, and no value from this spectrum is corrected for that. If p, d or f levels of Pu form a band edge, spin–orbit coupling mixes them, which can brighten a weak or forbidden transition, though not one that parity forbids, and can shrink the spread between polarisations. r²SCAN+rVV10 misplaces the f levels of Pu, so the transitions from or to them are unreliable.", "A weaker band lies below the main absorption, and the onset at 1 per μm may be either's.", "The remaining notes are on the crystal's structure and ground state.", "The ground state's moments on plutonium are the spins alone, without the orbital moments that spin–orbit coupling brings. The real moments on plutonium, and their order, may be quite different, or they may vanish.", "The magnetic order is undecided, since the lowest states are too close to rank with confidence. The spins lie 7.5 Å or more apart and hardly couple, so they would be paramagnetic at all but the lowest temperatures.", "A distortion to a lower symmetry strains the crystal by up to 0.5% and shifts atoms by up to 0.05 Å, which is averaged out in the structure that is given."]}, "run_times": {"this_property": ["HSE06 single point with band energies, 2 runs (18 atoms, 12 k-points, bands at 4 k-points, spin-polarised): 5.0 to 6.1 min each on 32 vCPUs (AMD EPYC).", "PBEsol+U single point, 2 runs (18 atoms, 4 k-points, spin-polarised): 17 to 42 s each on 4 vCPUs (Intel Xeon).", "PBEsol+U search for the lowest filling of the orbitals (18 atoms, 4 k-points, spin-polarised, light settings): 1.7 min on 4 vCPUs (Intel Xeon).", "r²SCAN+rVV10 single point with independent-particle optics, 2 runs (18 atoms, 60 k-points, spin-polarised): 2.6 min (1 k-point for the optics, 65 empty bands) and 35 min (147 empty bands, k·p interpolation between the k-points) on 16 vCPUs.", "Together these used 16 vCPU-hours."]}}